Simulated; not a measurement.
{"film": "amorphous Ga–Zn oxide (Ga:Zn = 1:1)", "defect": "one Cl in place of an O", "series": "Cl atoms in place of O in amorphous Ga–Zn oxide (Ga:Zn = 1:1), from site to site", "method": "Plane-wave PAW DFT in our DFT code, at the one k-point (¼, ¼, ¼) and at the film's own fixed lattice. r²SCAN found the structures, with the middle of a smooth cutoff at 330 eV in the searches and then at 540 eV. HSE06, DD-PBE0 and HISS are single points at those structures, at 510 eV. DD-PBE0 has 1/ε∞ = 0.306 of exact exchange, by the film's calculated ε∞, and HISS is a double range-separated hybrid. An even number of electrons was relaxed without spin, and then tested for a lower magnetic state in r²SCAN, but not in the hybrids. \"HSE06, relaxed\" is no single point, but has each structure converged again in HSE06. At each charge DFT relaxed starting structures about the site. Where a first round of those gave a form of the wanted sort, with an even number of electrons, a learned potential proposed more. The lowest form of that sort was taken, which needn't be the lowest in the cell. Where hops were searched, it then settled, step by step, into any lower minimum that it reaches with its charge kept, either over less than 0.2 eV or, if that minimum is no hop away, by a way no higher than its lowest hop. The film wasn't annealed about it. At +1 it's the ion Cl⁻ at the chosen O's site, or within 2.5 Å of it. At −1, r²SCAN searched for a form that traps two further electrons on metals, of which one lies within 4.2 Å of that site or of the ion. Where there is none, or the level (+1/−1) lies over the conduction edge, it's a shallow donor as far as this search shows, and any such trap is at most metastable. Its starts had the ion at or beside its site, so that form and level are for an ion that has had no time to diffuse away. Parting into a neutral vacancy and a distant ion is often lower, and is estimated apart, where both were calculated. That adds the vacancy's formation energy to that of the added ion that is its cell's lowest in r²SCAN, with no interaction or barrier. Charge 0 wasn't searched, since all three traps of one electron that we tested gave it to the band in a larger cell. A formation energy has the Fermi level at the same method's conduction edge, counts Cl from ½Cl₂ and O from ½O₂ at rest, and has Kumagai and Oba's correction for a charge's images. A level (q/q′) is the Fermi level at which those charges' lowest forms tie. Unless they say otherwise, levels are counted from the same method's conduction edge in the perfect cell, with its atoms at rest, so a positive one is in the band. The valence edge is that cell's highest filled level, and a level under it means that the holes would rather be in the band. Two charges' forms may lie at different places, and what is calculated from both then includes the energy of that move. The edges are from a 2×2×2 mesh through Γ. Electrons that spread over more than a quarter of the atoms are the band's, and give no value. Atoms' charges and spins, lengths and harmonic wavenumbers are r²SCAN's, the last with all but the defect's own atoms held. A free energy adds the ideal gases, those atoms' modes and an O₂'s spin states, less the chosen O's three modes for each O of the film that those atoms include or replace, and no other change in the film's vibrations or edges. To see whether the glass itself had relaxed, each of r²SCAN's forms was undone and relaxed, which can miss a gain. A form one hop away wasn't, and may include one. It's the end of a hop that was recorded, and others may end lower. In, Ga and Zn count as bonded to O, F or N within 2.65, 2.35 and 2.5 Å, and to Cl within 0.35 more. Two anions are bonded within 2.1 Å, or 2.3 with Cl. A metal's count of O leaves out an added O₂. Its bond to O is broken or made if it passes that length by 0.15 Å on both sides. Coordinates are in Å from the middle of the defect's anions, or from the O that has most of a lone hole, as are a form's distances to the chosen site and to other forms. The film's change leaves out any atom that is added or taken out, with its bonds.", "film's_making": "The film is modelled by 8 cubic, periodic and stoichiometric cells of 162 atoms, with no surface and no hydrogen of their own. A learned potential cooled each from a melt, at 10 K/ps from 1,900 to 700 K, at no pressure. r²SCAN relaxed the cells to zero pressure, though a cube keeps a shear stress of about 1 GPa, and aged them: it put a vacancy (neutral, and +2) or a proton at each O, or a hydride beside each metal atom, relaxed, undid that and relaxed again, and kept any form that was over 0.04 eV lower with no O–O or metal–metal bond. A wider search can still find lower ones. A sputtered or ALD film isn't made so, and its structure may differ.", "known_errors": "At 30 sites of ten such defects in three compositions, r²SCAN's search was repeated with up to twice the starts and other random shakes. Of their 55 forms, 51 kept their energy within 0.05 eV. The other four differed by 0.3 to 0.5 eV (20 to 35% of r²SCAN's mean gap), two each way, so a search can miss a lower form. The two that fell were among the five traps beside F or Cl, so the level (+1/−1) may well be too high, there by 0.15 eV. In cells four times as large, relaxed again in r²SCAN at the lower cutoff and with no new search, 55 formation energies moved by 0.13 eV, and 39 levels by 0.12 (root mean squares; both about 9% of that gap). Those of charged added O, of two holes and of two trapped electrons moved by up to 0.5. At the same structures, 16 r²SCAN levels differed in VASP by 0.04 eV, and 47 formation energies by 0.08 (root mean squares; 3 and 6% of that gap). At 15 sites this defect's formation energy at +1 was higher there, by 0.13 eV (9%) on average, for a reason that we haven't traced. From each method's conduction edge, 27 two-electron levels of added O, and of N, F or Cl in an O's place, lay on average 0.60 eV higher in r²SCAN than in the RPA with G₀W₀'s edge, and 0.42 higher in HSE06 (20 and 14% of G₀W₀'s gap). DD-PBE0's and HISS's differed from the RPA's by 2 and 4% of it (root mean squares).", "lab_check": "No energy or level of this defect in an amorphous film was compared with a measurement, so those and their trends with composition are unchecked. In crystals, the enthalpies of making ZnCl₂, GaCl₃ and InCl₃ from their metals' oxides and Cl₂, with O₂ given off, were compared with measured ones, at 298 K and with r²SCAN's harmonic modes. HSE06's were 0.06 eV off for each Cl (a root mean square; 25% of these small enthalpies), within our bar of 0.2 eV, r²SCAN's 28%, DD-PBE0's 24% and HISS's 9%. HSE06's changes between metals were off by 12% of the measured changes, within our bar of 50%. None has dispersion, which would lower these open crystals, so errors may cancel there. HSE06's gap of amorphous InGaZnO₄ is 21% under measured ones, and DD-PBE0's and HISS's are 8 to 9% over.", "cell": {"atoms": "Ga36 Zn36 O90", "side_Å": 12.69, "film's_density_g/cm³": 5.17}, "site": "cell 7, site 116 (Ga2Zn), an O that was chosen at random, apart from its cell's others", "that_O_in_the_perfect_film": {"its_metals_(and_how_many_O_each_has)": "Ga at 1.83 Å (5 O), Ga at 1.84 Å (4 O), Zn at 1.98 Å (4 O)", "Bader_charge_e": -1.32, "electron's_potential_energy_over_the_mean_at_O_eV": -0.26, "atoms_within_3.5_Å_of_it_xyz": "O 0.00 0.00 0.00; Ga 0.91 -0.05 1.59; Ga -1.34 1.22 -0.34; Zn 0.27 -1.27 -1.50; O -0.39 0.86 2.80; O 1.02 0.00 -2.78; O -1.48 1.45 -2.16; O -1.16 2.74 0.71; O -3.03 0.60 0.19; O 0.47 -1.56 2.63; O -1.57 -2.11 -1.71; O 2.13 1.27 2.03; O 2.79 -1.19 1.27; O 1.83 -2.45 -1.31"}, "cell's_gap_eV": {"r²SCAN": 1.85, "HSE06": 3.09, "DD-PBE0": 4.35, "HISS": 3.98, "HSE06, relaxed": 3.12}, "calculated_static_permittivity_in_the_correction": 10.8, "charges": [{"charge": "+1", "starting_structures": "26", "it_is": "a chloride ion", "its_anions": [{"atom": "Cl", "its_metals_(and_how_many_O_each_has)": "Ga at 2.23 Å (4 O), Zn at 2.42 Å (3 O)", "Bader_charge_e": -0.64}], "from_the_chosen_site_Å": 0.26, "film's_change": {"furthest_move": "O by 1.53 Å", "move_over_0.5_Å": "6 O, 1 Ga and 1 Zn", "bonds_broken": "1 Ga–O and 3 Zn–O", "bonds_made": "3 Ga–O and 3 Zn–O"}, "atoms_within_3.5_Å_xyz": "Cl 0.00 0.00 0.00; Ga 1.29 0.04 1.82; Zn 0.39 -1.30 -2.00; Ga -1.66 2.08 -0.48; O -0.48 2.91 0.69; O -2.94 0.81 0.04; O 1.13 0.21 -2.89; O -1.43 -2.04 -1.89; O -0.02 1.04 2.97; O 0.69 -1.44 2.74; O -1.42 1.81 -2.28; O 2.03 -2.19 -1.40; O 2.99 -1.06 1.30; Zn -3.13 -0.52 1.45", "its_own_atoms'_wavenumbers_cm⁻¹": [314, 216, 93], "formation_energy_eV": {"r²SCAN": 2.39, "HSE06": 2.91, "DD-PBE0": 3.41, "HISS": 3.41, "HSE06, relaxed": 2.93}, "of_which_the_images'_correction_in_r²SCAN_eV": 0.09, "to_add_for_a_free_energy_eV": {"against": "1 bar of Cl₂ and 0.2 bar of O₂"}}, {"charge": "−1", "starting_structures": "45, of which 16 shared their charge with a band, or had no bond to hold it", "it_is": "a chloride ion, with two electrons trapped near it", "its_anions": [{"atom": "Cl", "its_metals_(and_how_many_O_each_has)": "Zn at 2.34 Å (4 O)", "Bader_charge_e": -0.71}], "trapped_electrons": {"of_the_highest_filled_level": "Ga with 3 O has 10% (and gains 0.66 e), Ga with 3 O has 10% (and gains 0.61 e)", "closest_of_those_metals": "Ga–Ga at 2.52 Å, against 3.22 in the perfect film"}, "from_the_chosen_site_Å": 2.62, "film's_change": {"furthest_move": "Zn by 0.63 Å", "move_over_0.5_Å": "1 Zn"}, "atoms_within_3.5_Å_xyz": "Cl 0.00 0.00 0.00; Zn 1.72 1.52 0.45; O -1.50 -1.15 -2.24; Ga -1.80 -0.71 2.24; Zn 0.63 1.93 -2.17; O -0.33 0.19 3.00; O 2.43 1.23 -1.42; O 0.75 -2.26 2.08; Zn 1.45 -0.56 2.78; O 0.73 3.08 -0.55; O 2.72 0.40 1.71; O 1.61 -1.79 -2.26; O -1.39 2.04 -2.21; Ga -2.30 0.47 -2.39; Zn 2.98 -0.62 -1.50; Ga 0.11 -1.24 -3.16", "its_own_atoms'_wavenumbers_cm⁻¹": [236, 165, 101], "trapped_electrons'_Kohn–Sham_level_from_the_conduction_edge_eV": {"r²SCAN": -1.37, "HSE06": -2.22, "DD-PBE0": -3.37, "HISS": -2.91, "HSE06, relaxed": -2.21}, "formation_energy_eV": {"r²SCAN": 2.97, "HSE06": 2.88, "DD-PBE0": 2.37, "HISS": 2.7, "HSE06, relaxed": 2.86}, "of_which_the_images'_correction_in_r²SCAN_eV": 0.14, "to_add_for_a_free_energy_eV": {"against": "1 bar of Cl₂ and 0.2 bar of O₂", "100 °C": -0.07}}], "between_the_charges'_forms_in_r²SCAN_Å": {"+1 and −1": 2.9}, "levels_from_the_conduction_edge_eV": {"(+1/−1)": {"r²SCAN": 0.29, "HSE06": -0.02, "DD-PBE0": -0.52, "HISS": -0.35, "HSE06, relaxed": -0.04}}, "stablest_of_these_charges_at_the_conduction_edge,_before_any_hop": {"r²SCAN": "+1", "HSE06": "−1", "DD-PBE0": "−1", "HISS": "−1", "HSE06, relaxed": "−1"}, "those_methods_agree_on_it": false, "formation_energy_of_this_site's_bare_vacancy,_before_any_settling_elsewhere,_by_charge_eV": {"+2": {"r²SCAN": 5.66, "HSE06": 6.18, "DD-PBE0": 7.33, "HISS": 7.35, "HSE06, relaxed": 6.2}, "0": {"r²SCAN": 4.32, "HSE06": 4.2, "DD-PBE0": 4.3, "HISS": 4.58, "HSE06, relaxed": 4.19}}, "energy_of_filling_it_from_½Cl₂,_with_electrons_at_the_conduction_edge_eV": {"from charge 0 to +1": {"r²SCAN": -1.93, "HSE06": -1.28, "DD-PBE0": -0.89, "HISS": -1.17, "HSE06, relaxed": -1.26}, "from charge +2 to +1": {"r²SCAN": -3.28, "HSE06": -3.26, "DD-PBE0": -3.93, "HISS": -3.94, "HSE06, relaxed": -3.27}}, "if_it_parts_into_that_vacancy_and_a_distant_ion": {"added_ions_compared_in_this_cell": 1, "formation_energy_of_the_lowest_at_−1_eV": {"r²SCAN": -1.42, "HSE06": -1.34, "DD-PBE0": -1.94, "HISS": -1.87, "HSE06, relaxed": -1.36}, "its_sum_with_the_neutral_vacancy's_eV": {"r²SCAN": 2.89, "HSE06": 2.86, "DD-PBE0": 2.36, "HISS": 2.71, "HSE06, relaxed": 2.83}, "that_sum_over_the_searched_form_at_−1_eV": {"r²SCAN": -0.08, "HSE06": -0.03, "DD-PBE0": -0.01, "HISS": 0.01, "HSE06, relaxed": -0.02}, "level_(+1/−1)_with_that_sum,_from_the_conduction_edge_eV": {"r²SCAN": 0.25, "HSE06": -0.03, "DD-PBE0": -0.52, "HISS": -0.35, "HSE06, relaxed": -0.05}}, "notes": ["At charge +1, this is the form into which it settled while its hops were searched, 0.12 eV under the first search's lowest in r²SCAN. ", "At charge −1 the ion lies 2.6 Å from its site, so that form may be better seen as an added ion near a neutral vacancy.", "At charge +1, the film doesn't go back once the defect is undone, but in r²SCAN stays 0.61 eV over where it began.", "In r²SCAN it's a shallow donor here, unless the ion can leave its site behind, and this form at −1 is at most metastable."], "note_on_the_runs": "A run of rough relaxations has up to four, with the time of all and the steps of the longest.", "run_times": ["rough r²SCAN relaxations of a search, in our DFT code, 30 runs (162 atoms): 116 to 1,193 s each on 4 vCPUs (AMD EPYC, AMD EPYC 9755, Intel Xeon).", "relaxations with a learned potential, and not DFT (162 atoms): 5 s on one shared H100.", "r²SCAN relaxation and single point, in our DFT code, 4 runs (162 atoms): 221 to 313 s each on 8 vCPUs (AMD EPYC, AMD EPYC 9755, Intel Xeon).", "single points in HSE06, DD-PBE0, HISS, with the search for lower states, in our DFT code, 3 runs (162 atoms): 37 to 41 s each on one H100.", "HSE06 relaxation and single point, in our DFT code, 3 runs (162 atoms): 20 to 23 s each on one H100.", "r²SCAN force constants by finite differences, in our DFT code, 4 runs (162 atoms): 168 to 357 s each on 8 vCPUs (AMD EPYC, Intel Xeon).", "the molecule Cl₂ in each method, with its modes, in our DFT code (2 atoms): 325 s on 8 vCPUs (Intel Xeon).", "the molecule O₂ in each method, in our DFT code (2 atoms): 79 s on one H200.", "rough r²SCAN relaxations of a search, in our DFT code (162 atoms): 8 s on one H200.", "r²SCAN relaxation and single point, in our DFT code (162 atoms): 11 s on one H200.", "single points in HSE06, DD-PBE0, HISS, with the search for lower states, in our DFT code (162 atoms): 34 s on one H200.", "HSE06 relaxation and single point, in our DFT code (162 atoms): 17 s on one H200.", "single points in r²SCAN, HSE06, DD-PBE0, HISS, with the search for lower states, in our DFT code (162 atoms): 113 s on one H200.", "single points in HSE06, with the search for lower states, in our DFT code (162 atoms): 30 s on one H200."]}